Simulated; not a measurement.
{"formula": "LiInRh4O8", "space_group": "F-43m", "property": "refractive index and optical absorption", "method": {"name": "r²SCAN by independent particles, moved to HSE06's gap, without excitons, local fields, phonons or spin–orbit coupling", "program": "dft"}, "notes": ["The onsets share the error of HSE06's gap. In our tests on 13 compounds of Ru, Rh or Os without moments, to which it gave under 2.3 eV, HSE06's gap was always wider than the measured one, by 0.35 eV on average.", "The remaining notes are on the crystal's structure and ground state.", "The gap of an oxide of Zn, Cd, In or tetravalent Sn in r²SCAN is often half the real one."], "caution": "Some of these results are doubtful; see the notes after them.", "structure": {"cell": {"a": 8.648}, "sites": [["Li", "4a", 0, 0, 0], ["In", "4c", 0.25, 0.25, 0.25], ["Rh", "16e", 0.6272, 0.6272, 0.6272], ["O", "16e", 0.3885, 0.3885, 0.3885], ["O", "16e", 0.8615, 0.8615, 0.8615]], "relaxed_in": "r²SCAN", "starting_structure": "a calculated one from the Materials Cloud three-dimensional crystals database, as copied in the data set Massive Atomic Diversity"}, "values": {"refractive_index_at_long_wavelengths": 2.48, "electronic_permittivity": 6.14, "refractive_index_at_589_nm": 2.71, "abbe_number": null, "onset_of_direct_absorption_at_1_per_μm_eV": 2.42, "onset_above_band_gap_eV": 0.07, "onset_of_direct_absorption_at_10_per_μm_eV": 2.69, "direct_absorption_at_589_nm_per_μm": 0, "efficiency_of_an_ideal_solar_cell_0.5_μm_thick_by_direct_absorption_percent": 13.8}, "ground_state": {"method": "r²SCAN", "program": "dft", "energy_above_hull_meV_per_atom": 5, "magnetic_order": "none"}, "notes_on_the_results": {"notes": ["The shift to HSE06's gap, of 1.41 eV, is probably set by d or f levels. It would then be false for the other transitions, and this spectrum far from the real one.", "Every transition is moved up by 1.41 eV, which makes the least direct gap 2.35 eV, as in HSE06. That is also its band gap.", "The transition across r²SCAN's least direct gap, at X, is weak: its Kane energy 2|p|²/m is 0.08 eV, as a mean over polarisations. That is summed over the 2 transitions within about 0.03 eV of the lowest. No transition at that point up to 3.0 eV higher has a mean Kane energy of 1 eV.", "Up to 9 eV, the mean ε₂, smoothed, has peaks of 4.6 at 3.8 eV, 6.2 at 4.6 eV, 3.7 at 6.4 eV and 12 at 7.6 eV.", "The index rises by 0.4426 from 656 to 486 nm, for an Abbe number of 3.9, which doesn't count, since the crystal absorbs at or near those wavelengths.", "Sunlight (AM1.5G) offers 8.2 mA/cm² above the band gap of 2.35 eV, of which a film 500 nm thick on a mirror, with no reflection at its front, absorbs 7.3. With only the radiative loss of a perfect absorber with that gap, a film's efficiency would be 13.8%. That is as uncertain as the absorption near the edge.", "The shift exceeds the gap that it corrects, so the strength of the absorption near the edge is uncertain."], "on_the_method": {"known_error": "In our test on pyrite, in which so large a shift was set by d levels, this method put the edge of absorption over 1 eV too high."}}, "run_times": {"this_property": ["HSE06 single point with band energies (14 atoms, 5×5×5 k-mesh, bands at 3 k-points): 57 s on 16 vCPUs (AMD EPYC).", "r²SCAN single point with independent-particle optics, 2 runs (14 atoms, 6×6×6 k-mesh): 15 s (1 k-point for the optics, 38 empty bands) and 1.8 min (58 empty bands) on 4 vCPUs (AMD EPYC).", "Together these used 23 vCPU-minutes."]}}